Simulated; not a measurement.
{"formula": "Co3Ga2Al2", "space_group": "R-3m", "property": "magnetic ground state among collinear orders", "method": {"name": "r²SCAN", "program": "dft", "known_error": "On metals of V to Ni other than oxides and halides in our tests, it told rightly whether a magnet has a net moment or is an antiferromagnet in 82 of 96, made strong magnets' net moments 14% too large on average, and gave moments to 13 of 22 that have no magnetic order. Its competing phases and elements may have used one too. Put on one zero, their energies agreed within 0.13 meV per atom in nine of ten, but about one magnetic run in fifty ended in another state."}, "notes": ["The moments are spins alone, and a site's is that within a sphere whose radius is about 0.4 of its atom's shortest bond.", "A label such as Co1 counts that element's sites, in the structure's order.", "r²SCAN puts the magnetic metals Cr, Fe and Co too low in energy beside many of their compounds, so one that has been made can seem unstable, most of all where that element is among its competing phases.", "r²SCAN can give a metal moments that are too large, or that the real one lacks, and can choose the wrong order."], "caution": "Some of these results are doubtful; see the notes after them.", "values": {"magnetic_order": "antiferromagnetic", "kind_of_order_is_decided_in_this_method": true, "net_moment_μB_per_formula_unit": 0.0, "site_moments_μB": {"Co1": [0.07, -0.07], "Co2": [0.93, -0.93]}, "list_of_orders": [{"order": "the ground state's order (spins opposed in 2/3 of the Co2–Co2 pairs at 3.90 Å and 2/3 at 4.04 Å)", "energy_meV_per_magnetic_atom": -4.6}, {"order": "parallel spins", "energy_meV_per_magnetic_atom": 0}, {"order": "spins opposed in all of the Co2–Co2 pairs at 3.90 Å and none at 4.04 Å", "energy_meV_per_magnetic_atom": 1.2}]}, "structure": {"cell": {"a": 4.015, "c": 19.388}, "sites": [["Co", "3a", 0, 0, 0], ["Co", "6c", 0, 0, 0.2519], ["Ga", "6c", 0, 0, 0.127], ["Al", "6c", 0, 0, 0.3763]], "relaxed_in": "r²SCAN", "starting_structure": "a calculated one from the Alexandria database"}, "ground_state": {"method": "r²SCAN", "program": "dft", "energy_above_hull_meV_per_atom": 92}, "notes_on_the_results": {"notes": ["By their coarse meshes of k-points, the list's energies can be several meV off.", "Spins are opposed in 2/3 of the Co2–Co2 pairs at 3.92 Å and in 2/3 at 4.02 Å. The spins form alternating (110) layers, 2.0 Å apart.", "This is the lowest state found from 12 collinear starts. The list's distances and energies, per magnetic atom, are from rougher runs with fewer k-points, on the structure relaxed from parallel spins. With the two compared states relaxed and with the full k-points, this state lies 7.9 meV per magnetic atom below parallel spins. The list leaves out further states, from +26 up. The atoms that count as magnetic here are 2/3 of the Co.", "In its magnetic order, a distortion strains the crystal by up to 0.6% and shifts atoms by up to 0.03 Å, which is averaged out in the structure that is given."]}}